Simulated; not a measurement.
{"material": "GdB₆ on InAlAs₂(001)", "family": "metallic compounds on III–V and II–VI semiconductors", "design": {"semiconductor": "InAlAs2", "face": "(001)", "contact": "GdB6"}, "name": "GdB₆ on InAlAs₂(001)", "semiconductor": "InAlAs2", "semiconductor_face": "(001)", "contact": "GdB6", "contact_structure": "relaxed from COD 1009053", "contact_space_group": "Pm-3m", "spin": "none, so any magnetic order is left out", "terminating_element": null, "segregated_element": null, "method": "Periodic cells of alternating semiconductor and contact, each with two interfaces and its own orientation of the contact, which takes the strain. The learned potential PET-MAD chose each cell's endings and arrangement. Our DFT code then relaxed all but the semiconductor's middle in r²SCAN (PAW, 480 eV). A barrier joins r²SCAN's Fermi level to the bulk's HSE06 band edges through the electrostatic potential in that middle, with spin–orbit coupling in the valence edge. It and the interface energy are means of the cell's two interfaces. The interface energy is against the bulk semiconductor and the strained contact, whose strain energy is the learned potential's, at the chemical potentials given, which are in the middle of any range that is left free, and against the pure element for any added atoms. That with no reservoir has each cell at the potentials that favour it least, of those that the two crystals allow with the difference between the two mixed elements held as given. A relaxation has settled once its forces are under 0.12 eV/Å and the next step promises under 0.03 eV, or once they are under 0.35 eV/Å and two steps have gained under 0.03 eV.", "check_against_measurements": {"summary": "This method failed its comparison with measurements on such contacts. Against 47 published barriers of cleanly laid contacts on III–V crystals, nearly all pure metals and two on an antimony-covered face, it was 0.30 eV off (root mean square), and 0.19 eV too low on average. The difference between two contacts on one crystal was 0.22 eV off, which is worse than the 0.17 eV of predicting none, though the difference between two semiconductors under one metal did beat that. These compounds, the ordered alloys and interface energies are unchecked. So these values are this method's, and aren't known to be a real contact's.", "properties": {}}, "known_limit": "Where our DFT code holds a lanthanide's 4f shell in the core, it uses pslibrary's PAW files with an added f projector. That projector was set by agreement with VASP, so a repeat in VASP isn't wholly independent.", "notes": ["arsenic's chemical potential is against its layers as r²SCAN relaxed them, which lie much further apart than in grey arsenic", "the 4f electrons of Gd are held in the core, as for a trivalent atom", "every interface is clean and at 0 K; the search lets the outer 3 to 4 Å of each crystal mix, which for a reactive metal can take up most or all of the contact, as that may be only 11 Å thick", "the search is short and can miss the lowest arrangement, and the barriers have no image lowering or band bending", "the k-mesh is shifted to leave out the zone's centre, so states at a band's very edge aren't sampled; a negative barrier means that the Fermi level lies in the band, and its size is rough", "VASP supplied the band edges' small steps from the k-mesh to the true extrema, and the spin–orbit shift", "the learned potential was given Y in place of Gd", "the two mixed elements' chemical potentials differ as the energies of formation of InAs and AlAs do, or as nearly as the contact allows", "InAlAs₂ is an ordered crystal, which stands for the alloy with equal parts"], "caution": "Some of these results are doubtful; see the notes after them.", "electron_barrier_eV": 0.14, "hole_barrier_eV": 1.22, "hse06_band_gap_eV": 1.36, "interface_energy_J_per_m2": 0.5, "interface_energy_with_no_reservoir_J_per_m2": 1.52, "values_are": "means over the cells", "cells_without_a_result": 0, "barrier_standard_error_eV": 0.38, "barrier_standard_error_is": "from these cells' scatter", "chemical_potentials_against_the_elements_eV": {"In": -0.37, "Al": -0.85, "As": -0.37, "Gd": -1.75, "B": -0.29}, "cells": [{"contact_face": "(100)", "contact_strains_percent": [1.5, 1.5], "area_angstrom2": 69.1, "formula": "Al16As36B71Gd16In16", "electron_barrier_eV": -0.23, "hole_barrier_eV": 1.59, "interface_energy_J_per_m2": 0.43, "rough_electron_barriers_at_the_semiconductors_upper_and_lower_faces_from_the_field_in_its_middle_eV": [-0.11, -0.35], "k_mesh": [4, 4, 1], "largest_force_eV_per_angstrom": 0.098, "relaxation_settled": true, "thickest_mixed_layer_angstrom": 0.0, "contact_atoms": 87, "contact_atoms_over_3.6_angstrom_from_the_semiconductors": 45, "structure_from_the_learned_potential": {"lattice_angstrom": [[8.311, 0.0, 0.0], [0.0, 8.311, 0.0], [0.091, -0.239, 38.383]], "species": ["B", "B", "B", "B", "B", "B", "B", "B", "B", "B", "B", "B", "B", "B", "B", "B", "B", "B", "B", "B", "B", "B", "B", "B", "Gd", "Gd", "Gd", "Gd", "As", "As", "As", "As", "In", "In", "In", "In", "As", "As", "As", "As", "Al", "Al", "Al", "Al", "As", "As", "As", "As", "In", "In", "In", "In", "As", "As", "As", "As", "Al", "Al", "Al", "Al", "As", "As", "As", "As", "In", "In", "In", "In", "As", "As", "As", "As", "Al", "Al", "Al", "Al", "As", "As", "As", "As", "In", "In", "In", "In", "As", "As", "As", "As", "Al", "Al", "Al", "Al", "As", "As", "As", "As", "Gd", "Gd", "Gd", "Gd", "B", "B", "B", "B", "B", "B", "B", "B", "B", "B", "B", "B", "B", "B", "B", "B", "B", "B", "B", "B", "B", "B", "B", "Gd", "Gd", "Gd", "Gd", "B", "B", "B", "B", "B", "B", "B", "B", "B", "B", "B", "B", "B", "B", "B", "B", "B", "B", "B", "B", "B", "B", "B", "B", "Gd", "Gd", "Gd", "Gd"], "cartesian_positions_angstrom": [[6.208, 8.324, -16.295], [2.054, 8.325, -16.308], [2.075, 4.168, -16.316], [6.237, 4.169, -16.305], [7.468, 8.322, -15.106], [3.314, 8.322, -15.112], [4.999, 4.166, -15.108], [0.842, 4.167, -15.109], [6.227, 1.258, -15.083], [2.071, 1.258, -15.093], [6.226, 7.072, -15.085], [2.079, 2.916, -15.098], [2.07, 7.073, -15.095], [6.238, 5.415, -15.09], [2.081, 5.415, -15.099], [6.236, 2.916, -15.09], [0.816, 8.323, -15.078], [4.973, 8.322, -15.069], [3.341, 4.166, -15.097], [7.496, 4.167, -15.087], [6.234, 8.319, -13.821], [2.077, 8.318, -13.831], [6.242, 4.164, -13.829], [2.089, 4.165, -13.837], [4.153, 6.236, -13.548], [8.315, 6.243, -13.548], [-0.005, 2.097, -13.546], [4.146, 2.102, -13.547], [1.524, 4.162, -11.856], [6.818, 0.003, -11.847], [5.676, 4.16, -11.851], [2.658, 0.003, -11.854], [6.234, 6.245, -10.216], [2.079, 6.246, -10.217], [2.098, 2.085, -10.22], [6.253, 2.085, -10.218], [4.158, 6.241, -8.643], [8.329, 2.086, -8.645], [4.172, 2.085, -8.645], [0.003, 6.24, -8.643], [-0.013, 0.008, -7.247], [0.026, 4.162, -7.245], [4.142, 8.32, -7.246], [4.18, 4.162, -7.246], [6.221, 0.001, -5.934], [6.256, 4.156, -5.934], [2.065, 0.0, -5.934], [2.101, 4.156, -5.933], [6.233, 6.233, -4.298], [6.233, 2.078, -4.298], [2.078, 6.233, -4.298], [2.078, 2.078, -4.298], [0.0, 6.233, -2.695], [0.0, 2.078, -2.695], [4.156, 6.233, -2.695], [4.156, 2.078, -2.695], [0.0, 0.0, -1.348], [0.0, 4.156, -1.348], [4.156, 8.311, -1.348], [4.156, 4.156, -1.348], [6.233, 0.0, 0.0], [6.233, 4.156, 0.0], [2.078, 0.0, 0.0], [2.078, 4.156, 0.0], [6.233, 6.233, 1.603], [6.233, 2.078, 1.603], [2.078, 6.233, 1.603], [2.078, 2.078, 1.603], [0.0, 6.233, 3.206], [0.0, 2.078, 3.206], [4.156, 6.233, 3.206], [4.156, 2.078, 3.206], [0.0, 0.0, 4.554], [0.0, 4.156, 4.554], [4.156, 8.311, 4.554], [4.156, 4.156, 4.554], [6.233, 0.004, 5.927], [6.233, 4.156, 5.915], [2.077, -0.013, 5.924], [2.077, 4.144, 5.922], [6.228, 6.229, 7.49], [2.07, 6.219, 7.497], [6.225, 2.089, 7.496], [2.071, 2.066, 7.494], [8.303, 6.213, 9.13], [8.307, 2.061, 9.131], [4.153, 6.216, 9.125], [4.147, 2.067, 9.132], [0.029, 4.136, 10.469], [8.212, -0.019, 10.476], [4.099, 4.143, 10.47], [4.24, 8.295, 10.474], [2.072, 0.264, 11.89], [2.062, 4.474, 11.898], [6.219, 4.087, 11.903], [6.224, 8.215, 11.981], [4.306, 6.148, 13.543], [4.294, 1.788, 13.563], [8.155, 6.154, 13.524], [8.176, 1.791, 13.553], [2.078, 3.955, 13.876], [2.083, 8.117, 13.899], [6.233, 3.967, 13.933], [2.076, 2.71, 15.119], [2.077, 6.856, 15.13], [2.078, 5.196, 15.136], [0.837, 3.963, 15.119], [2.08, 1.048, 15.162], [3.319, 3.962, 15.121], [6.24, 1.06, 15.203], [4.981, 3.97, 15.159], [4.992, 8.122, 15.185], [0.823, 8.114, 15.163], [6.238, 2.711, 15.206], [6.236, 6.877, 15.187], [6.237, 5.23, 15.202], [7.487, 3.972, 15.154], [7.483, 8.121, 15.171], [3.335, 8.116, 15.176], [2.08, 3.951, 16.344], [2.076, 8.099, 16.373], [6.238, 3.97, 16.389], [6.246, 8.116, 16.412], [-0.1, 6.204, 17.133], [-0.072, 1.655, 17.185], [4.354, 6.162, 17.179], [4.371, 1.755, 17.214], [2.09, 8.088, 17.996], [2.101, 3.936, 17.981], [6.258, 8.098, 18.025], [6.256, 3.946, 18.006], [0.849, 8.09, 19.232], [0.86, 3.939, 19.215], [5.0, 8.097, 19.245], [5.01, 3.938, 19.232], [2.095, 1.031, 19.217], [2.102, 5.18, 19.211], [6.258, 1.04, 19.248], [6.256, 5.188, 19.234], [2.096, 6.839, 19.219], [2.098, 2.69, 19.21], [6.251, 6.841, 19.245], [6.261, 2.693, 19.23], [3.345, 8.094, 19.221], [3.351, 3.935, 19.206], [7.509, 8.093, 19.245], [7.513, 3.943, 19.215], [2.1, 8.092, 20.452], [2.115, 3.934, 20.444], [6.253, 8.094, 20.469], [6.277, 3.939, 20.457], [-0.069, 6.015, 21.098], [-0.041, 1.921, 21.095], [4.049, 6.007, 21.105], [4.062, 1.883, 21.101]]}, "structure_relaxed_in_r2scan": {"lattice_angstrom": [[8.311, 0.0, 0.0], [0.0, 8.311, 0.0], [0.044, -0.153, 38.481]], "species": ["B", "B", "B", "B", "B", "B", "B", "B", "B", "B", "B", "B", "B", "B", "B", "B", "B", "B", "B", "B", "B", "B", "B", "B", "Gd", "Gd", "Gd", "Gd", "As", "As", "As", "As", "In", "In", "In", "In", "As", "As", "As", "As", "Al", "Al", "Al", "Al", "As", "As", "As", "As", "In", "In", "In", "In", "As", "As", "As", "As", "Al", "Al", "Al", "Al", "As", "As", "As", "As", "In", "In", "In", "In", "As", "As", "As", "As", "Al", "Al", "Al", "Al", "As", "As", "As", "As", "In", "In", "In", "In", "As", "As", "As", "As", "Al", "Al", "Al", "Al", "As", "As", "As", "As", "Gd", "Gd", "Gd", "Gd", "B", "B", "B", "B", "B", "B", "B", "B", "B", "B", "B", "B", "B", "B", "B", "B", "B", "B", "B", "B", "B", "B", "B", "Gd", "Gd", "Gd", "Gd", "B", "B", "B", "B", "B", "B", "B", "B", "B", "B", "B", "B", "B", "B", "B", "B", "B", "B", "B", "B", "B", "B", "B", "B", "Gd", "Gd", "Gd", "Gd"], "cartesian_positions_angstrom": [[6.205, 8.316, -16.392], [2.049, 8.316, -16.392], [2.067, 4.162, -16.397], [6.226, 4.163, -16.391], [7.454, 8.318, -15.171], [3.299, 8.317, -15.174], [4.976, 4.162, -15.17], [0.82, 4.162, -15.171], [6.212, 1.256, -15.158], [2.057, 1.256, -15.162], [6.212, 7.068, -15.158], [2.062, 2.911, -15.165], [2.056, 7.067, -15.161], [6.215, 5.412, -15.155], [2.06, 5.412, -15.162], [6.217, 2.911, -15.159], [0.798, 8.318, -15.152], [4.954, 8.318, -15.153], [3.321, 4.161, -15.161], [7.476, 4.162, -15.152], [6.201, 8.319, -13.884], [2.046, 8.319, -13.885], [6.227, 4.162, -13.883], [2.074, 4.161, -13.889], [4.13, 6.233, -13.526], [8.3, 6.236, -13.524], [-0.01, 2.087, -13.527], [4.13, 2.088, -13.53], [1.634, 4.158, -11.918], [6.665, 0.003, -11.914], [5.778, 4.159, -11.912], [2.507, 0.005, -11.916], [6.237, 6.233, -10.252], [2.08, 6.236, -10.251], [2.079, 2.082, -10.251], [6.236, 2.083, -10.253], [4.159, 6.236, -8.614], [8.313, 2.078, -8.613], [4.159, 2.077, -8.615], [0.002, 6.235, -8.612], [-0.008, 0.001, -7.252], [0.012, 4.156, -7.254], [4.148, 8.312, -7.253], [4.169, 4.156, -7.255], [6.226, 0.0, -5.904], [6.245, 4.156, -5.904], [2.071, 0.0, -5.903], [2.09, 4.156, -5.905], [6.233, 6.233, -4.298], [6.233, 2.078, -4.298], [2.078, 6.233, -4.298], [2.078, 2.078, -4.298], [0.0, 6.233, -2.695], [0.0, 2.078, -2.695], [4.156, 6.233, -2.695], [4.156, 2.078, -2.695], [0.0, 0.0, -1.348], [0.0, 4.156, -1.348], [4.156, 8.311, -1.348], [4.156, 4.156, -1.348], [6.233, 0.0, 0.0], [6.233, 4.156, 0.0], [2.078, 0.0, 0.0], [2.078, 4.156, 0.0], [6.233, 6.233, 1.603], [6.233, 2.078, 1.603], [2.078, 6.233, 1.603], [2.078, 2.078, 1.603], [0.0, 6.233, 3.206], [0.0, 2.078, 3.206], [4.156, 6.233, 3.206], [4.156, 2.078, 3.206], [0.0, 0.0, 4.554], [0.0, 4.156, 4.554], [4.156, 8.311, 4.554], [4.156, 4.156, 4.554], [6.234, -0.015, 5.92], [6.234, 4.142, 5.906], [2.078, -0.016, 5.916], [2.078, 4.144, 5.911], [6.234, 6.207, 7.518], [2.078, 6.214, 7.521], [6.234, 2.07, 7.516], [2.078, 2.064, 7.514], [8.312, 6.189, 9.136], [8.314, 2.04, 9.13], [4.156, 6.19, 9.135], [4.154, 2.039, 9.131], [0.024, 4.107, 10.493], [8.168, -0.041, 10.498], [4.133, 4.108, 10.492], [4.301, 8.27, 10.499], [2.079, 0.13, 11.868], [2.079, 4.351, 11.869], [6.233, 4.11, 11.89], [6.235, 8.258, 12.011], [4.245, 6.231, 13.472], [4.248, 1.904, 13.484], [8.222, 6.231, 13.469], [8.22, 1.904, 13.483], [2.079, 4.041, 13.882], [2.079, 8.205, 13.896], [6.235, 4.053, 13.911], [2.078, 2.795, 15.138], [2.079, 6.949, 15.139], [2.079, 5.293, 15.148], [0.834, 4.052, 15.123], [2.079, 1.141, 15.162], [3.323, 4.052, 15.122], [6.234, 1.133, 15.124], [4.984, 4.055, 15.132], [4.999, 8.211, 15.108], [0.819, 8.206, 15.166], [6.235, 2.788, 15.188], [6.234, 6.981, 15.106], [6.235, 5.325, 15.186], [7.486, 4.056, 15.132], [7.47, 8.211, 15.106], [3.338, 8.207, 15.168], [2.079, 4.041, 16.357], [2.079, 8.195, 16.377], [6.234, 4.056, 16.378], [6.234, 8.206, 16.359], [-0.094, 6.207, 17.043], [-0.091, 1.852, 17.065], [4.285, 6.2, 17.056], [4.271, 1.859, 17.072], [2.084, 8.176, 18.007], [2.089, 4.021, 17.996], [6.239, 8.183, 18.001], [6.242, 4.029, 18.007], [0.842, 8.175, 19.234], [0.846, 4.021, 19.228], [4.994, 8.179, 19.237], [4.998, 4.021, 19.238], [2.086, 1.111, 19.233], [2.09, 5.264, 19.225], [6.243, 1.115, 19.236], [6.243, 5.268, 19.234], [2.088, 6.926, 19.227], [2.088, 2.773, 19.221], [6.242, 6.931, 19.227], [6.245, 2.777, 19.227], [3.33, 8.176, 19.233], [3.334, 4.019, 19.223], [7.488, 8.177, 19.232], [7.493, 4.023, 19.227], [2.086, 8.17, 20.457], [2.096, 4.015, 20.45], [6.244, 8.173, 20.456], [6.256, 4.019, 20.458], [0.019, 6.082, 21.465], [0.035, 1.955, 21.459], [4.167, 6.077, 21.457], [4.176, 1.944, 21.453]]}}, {"contact_face": "(100)", "contact_strains_percent": [1.5, 1.5], "area_angstrom2": 86.3, "formula": "Al20As46B90Gd20In20", "electron_barrier_eV": 0.52, "hole_barrier_eV": 0.84, "interface_energy_J_per_m2": 0.57, "rough_electron_barriers_at_the_semiconductors_upper_and_lower_faces_from_the_field_in_its_middle_eV": [0.2, 0.84], "k_mesh": [4, 4, 1], "largest_force_eV_per_angstrom": 0.249, "relaxation_settled": false, "thickest_mixed_layer_angstrom": 0.0, "contact_atoms": 110, "contact_atoms_over_3.6_angstrom_from_the_semiconductors": 57, "structure_from_the_learned_potential": {"lattice_angstrom": [[4.156, 8.311, 0.0], [-8.311, 4.156, 0.0], [1.205, -4.933, 38.817]], "species": ["B", "B", "B", "B", "B", "B", "B", "B", "B", "B", "B", "B", "B", "B", "B", "B", "B", "B", "B", "B", "B", "B", "B", "B", "B", "B", "B", "B", "B", "B", "Gd", "Gd", "Gd", "Gd", "Gd", "As", "As", "As", "As", "As", "In", "In", "In", "In", "In", "As", "As", "As", "As", "As", "Al", "Al", "Al", "Al", "Al", "As", "As", "As", "As", "As", "In", "In", "In", "In", "In", "As", "As", "As", "As", "As", "Al", "Al", "Al", "Al", "Al", "As", "As", "As", "As", "As", "In", "In", "In", "In", "In", "As", "As", "As", "As", "As", "Al", "Al", "Al", "Al", "Al", "As", "As", "As", "As", "As", "In", "In", "In", "In", "In", "As", "As", "As", "As", "As", "Al", "Al", "Al", "Al", "Al", "As", "As", "As", "As", "As", "As", "Gd", "Gd", "Gd", "Gd", "Gd", "B", "B", "B", "B", "B", "B", "B", "B", "B", "B", "B", "B", "B", "B", "B", "B", "B", "B", "B", "B", "B", "B", "B", "B", "B", "B", "B", "B", "B", "B", "Gd", "Gd", "Gd", "Gd", "Gd", "B", "B", "B", "B", "B", "B", "B", "B", "B", "B", "B", "B", "B", "B", "B", "B", "B", "B", "B", "B", "B", "B", "B", "B", "B", "B", "B", "B", "B", "B", "Gd", "Gd", "Gd", "Gd", "Gd"], "cartesian_positions_angstrom": [[-8.269, 4.177, -16.551], [-4.93, 6.645, -16.467], [0.838, 5.852, -16.478], [-2.455, 3.359, -16.452], [-1.64, 9.148, -16.442], [-7.273, 4.909, -15.333], [1.613, 4.839, -15.302], [3.178, 7.591, -15.342], [-5.706, 7.663, -15.297], [-3.385, 11.479, -15.326], [-0.705, 1.026, -15.335], [-5.952, 5.897, -15.262], [1.853, 6.6, -15.278], [-3.968, 7.407, -15.245], [-0.134, 5.088, -15.252], [-3.463, 2.588, -15.247], [-0.641, 9.906, -15.24], [-1.702, 2.346, -15.244], [-4.204, 5.661, -15.216], [-2.396, 10.155, -15.236], [0.108, 6.839, -15.232], [-0.892, 8.168, -15.217], [-3.207, 4.332, -15.218], [-2.643, 8.406, -15.218], [-1.462, 4.091, -15.22], [-8.29, 4.173, -14.111], [-4.993, 6.667, -14.0], [0.888, 5.834, -14.013], [-2.454, 3.318, -13.967], [-1.655, 9.172, -13.961], [-4.678, 9.637, -13.522], [0.566, 2.873, -13.524], [-5.452, 3.644, -13.432], [-2.063, 6.258, -13.434], [1.325, 8.867, -13.436], [-8.301, 4.164, -12.134], [0.704, 5.428, -12.047], [-4.833, 7.078, -12.034], [-2.853, 3.494, -11.982], [-1.278, 8.989, -11.973], [-2.083, 6.242, -10.325], [-2.166, 1.549, -10.132], [-1.981, 10.936, -10.124], [1.909, 6.936, -10.138], [-6.056, 5.555, -10.14], [-4.205, 10.41, -8.761], [0.056, 2.069, -8.762], [-4.063, 6.195, -8.523], [-0.089, 6.284, -8.532], [-4.15, 2.085, -8.465], [-4.086, 4.16, -7.155], [-4.187, 8.345, -7.32], [0.004, 0.005, -7.322], [0.035, 4.137, -7.324], [-0.064, 8.316, -7.159], [-6.242, 4.156, -5.913], [-6.232, 8.312, -5.931], [2.092, 8.312, -5.915], [-1.995, 4.141, -5.879], [-2.154, 8.327, -5.88], [-2.078, 10.389, -4.298], [-6.233, 6.233, -4.298], [2.078, 6.233, -4.298], [-2.078, 2.078, -4.298], [-2.078, 6.233, -4.298], [-4.156, 2.078, -2.695], [-4.156, 6.233, -2.695], [-4.156, 10.389, -2.695], [0.0, 2.078, -2.695], [0.0, 6.233, -2.695], [-4.156, 4.156, -1.348], [-4.156, 8.311, -1.348], [0.0, 0.0, -1.348], [0.0, 4.156, -1.348], [0.0, 8.311, -1.348], [-6.233, 4.156, 0.0], [-6.233, 8.311, 0.0], [2.078, 8.311, 0.0], [-2.078, 4.156, 0.0], [-2.078, 8.311, 0.0], [-2.078, 10.389, 1.603], [-6.233, 6.233, 1.603], [2.078, 6.233, 1.603], [-2.078, 2.078, 1.603], [-2.078, 6.233, 1.603], [-4.156, 2.078, 3.206], [-4.156, 6.233, 3.206], [-4.156, 10.389, 3.206], [0.0, 2.078, 3.206], [0.0, 6.233, 3.206], [-4.156, 4.156, 4.554], [-4.156, 8.311, 4.554], [0.0, 0.0, 4.554], [0.0, 4.156, 4.554], [0.0, 8.311, 4.554], [-6.232, 4.236, 5.863], [-6.238, 8.293, 5.992], [2.076, 8.31, 5.919], [-2.073, 4.106, 5.926], [-2.081, 8.284, 5.883], [-2.037, 10.44, 7.322], [-2.079, 6.204, 7.473], [-2.134, 2.041, 7.558], [2.102, 6.267, 7.552], [-6.264, 6.191, 7.613], [-3.977, 10.388, 9.028], [-0.034, 6.37, 9.126], [-0.16, 10.375, 9.118], [-4.095, 5.989, 9.157], [-0.095, 1.958, 9.246], [-3.965, 8.187, 10.177], [0.137, 4.203, 10.289], [-4.143, 12.275, 10.641], [-0.261, 8.398, 10.648], [-4.122, 3.956, 10.734], [-6.002, 8.562, 11.317], [2.392, 6.817, 12.091], [-6.322, 4.698, 12.109], [-2.446, 8.249, 12.1], [-3.252, 1.723, 12.241], [-1.093, 4.73, 12.289], [-0.11, 7.138, 13.746], [-3.449, 4.465, 13.814], [-2.561, 10.502, 13.844], [-0.929, 1.346, 13.887], [-5.951, 7.923, 13.953], [-2.93, 7.572, 14.069], [2.794, 6.723, 14.143], [-6.351, 4.955, 14.168], [-0.542, 4.179, 14.184], [0.366, 9.996, 14.213], [-3.979, 6.763, 15.309], [-2.248, 6.523, 15.358], [-5.315, 5.754, 15.366], [-3.736, 8.518, 15.359], [-4.743, 9.851, 15.391], [1.815, 5.951, 15.428], [-4.498, 11.596, 15.424], [-7.064, 6.02, 15.429], [0.476, 4.956, 15.433], [0.242, 3.197, 15.445], [-1.999, 8.265, 15.407], [-0.667, 9.256, 15.454], [2.075, 7.691, 15.451], [-1.256, 5.19, 15.46], [-7.326, 4.278, 15.467], [-4.579, 2.69, 15.469], [-5.575, 4.019, 15.466], [-1.509, 3.446, 15.503], [1.085, 9.015, 15.499], [-2.827, 2.443, 15.508], [-3.01, 7.506, 16.571], [2.838, 6.676, 16.639], [-6.289, 5.052, 16.645], [-0.478, 4.215, 16.674], [0.322, 10.006, 16.685], [-3.2, 4.629, 17.6], [-5.779, 8.0, 17.666], [0.111, 7.172, 17.619], [-2.388, 10.524, 17.628], [-0.737, 1.381, 17.615], [0.378, 10.037, 18.295], [-6.254, 5.065, 18.269], [-0.425, 4.218, 18.293], [-2.955, 7.524, 18.204], [2.883, 6.705, 18.268], [-4.504, 2.73, 19.524], [-6.996, 6.063, 19.504], [-1.178, 5.223, 19.507], [-3.671, 8.547, 19.447], [2.151, 7.717, 19.501], [-0.606, 9.279, 19.51], [-7.251, 4.306, 19.497], [-1.433, 3.466, 19.52], [-3.93, 6.79, 19.462], [1.895, 5.963, 19.521], [-2.758, 2.47, 19.507], [-5.251, 5.804, 19.494], [0.569, 4.972, 19.524], [-1.93, 8.286, 19.434], [-4.418, 11.621, 19.491], [1.152, 9.036, 19.506], [-5.498, 4.06, 19.509], [0.324, 3.227, 19.523], [-2.176, 6.544, 19.447], [-4.66, 9.874, 19.495], [0.409, 10.021, 20.732], [-6.254, 5.068, 20.721], [-0.437, 4.225, 20.747], [-2.918, 7.547, 20.655], [2.913, 6.723, 20.733], [-3.186, 4.73, 21.511], [-5.637, 8.032, 21.478], [0.174, 7.216, 21.586], [-2.325, 10.495, 21.537], [-0.669, 1.397, 21.541]]}, "structure_relaxed_in_r2scan": {"lattice_angstrom": [[4.156, 8.311, 0.0], [-8.311, 4.156, 0.0], [1.203, -4.948, 38.954]], "species": ["B", "B", "B", "B", "B", "B", "B", "B", "B", "B", "B", "B", "B", "B", "B", "B", "B", "B", "B", "B", "B", "B", "B", "B", "B", "B", "B", "B", "B", "B", "Gd", "Gd", "Gd", "Gd", "Gd", "As", "As", "As", "As", "As", "In", "In", "In", "In", "In", "As", "As", "As", "As", "As", "Al", "Al", "Al", "Al", "Al", "As", "As", "As", "As", "As", "In", "In", "In", "In", "In", "As", "As", "As", "As", "As", "Al", "Al", "Al", "Al", "Al", "As", "As", "As", "As", "As", "In", "In", "In", "In", "In", "As", "As", "As", "As", "As", "Al", "Al", "Al", "Al", "Al", "As", "As", "As", "As", "As", "In", "In", "In", "In", "In", "As", "As", "As", "As", "As", "Al", "Al", "Al", "Al", "Al", "As", "As", "As", "As", "As", "As", "Gd", "Gd", "Gd", "Gd", "Gd", "B", "B", "B", "B", "B", "B", "B", "B", "B", "B", "B", "B", "B", "B", "B", "B", "B", "B", "B", "B", "B", "B", "B", "B", "B", "B", "B", "B", "B", "B", "Gd", "Gd", "Gd", "Gd", "Gd", "B", "B", "B", "B", "B", "B", "B", "B", "B", "B", "B", "B", "B", "B", "B", "B", "B", "B", "B", "B", "B", "B", "B", "B", "B", "B", "B", "B", "B", "B", "Gd", "Gd", "Gd", "Gd", "Gd"], "cartesian_positions_angstrom": [[-8.304, 4.158, -16.618], [-4.958, 6.628, -16.542], [0.805, 5.84, -16.543], [-2.49, 3.342, -16.518], [-1.665, 9.135, -16.508], [-7.31, 4.9, -15.389], [1.584, 4.825, -15.36], [3.161, 7.571, -15.389], [-5.738, 7.647, -15.357], [-3.406, 11.474, -15.381], [-0.744, 0.999, -15.387], [-5.984, 5.892, -15.332], [1.834, 6.58, -15.336], [-3.992, 7.396, -15.296], [-0.161, 5.08, -15.291], [-3.487, 2.578, -15.302], [-0.662, 9.9, -15.298], [-1.737, 2.323, -15.314], [-4.231, 5.642, -15.287], [-2.412, 10.152, -15.299], [0.081, 6.83, -15.286], [-0.913, 8.164, -15.255], [-3.234, 4.313, -15.261], [-2.668, 8.402, -15.273], [-1.484, 4.071, -15.281], [-8.311, 4.162, -14.161], [-5.031, 6.644, -14.062], [0.881, 5.828, -14.065], [-2.471, 3.28, -14.026], [-1.68, 9.193, -14.016], [-4.621, 9.582, -13.541], [0.481, 2.887, -13.547], [-5.435, 3.789, -13.359], [-2.086, 6.238, -13.354], [1.282, 8.675, -13.327], [-8.305, 4.161, -12.188], [0.743, 5.563, -12.088], [-4.897, 6.926, -12.086], [-2.721, 3.448, -12.029], [-1.431, 9.02, -12.02], [-2.084, 6.233, -10.289], [-2.178, 1.558, -10.12], [-1.975, 10.92, -10.12], [1.925, 6.991, -10.115], [-6.075, 5.477, -10.117], [-4.196, 10.403, -8.738], [0.044, 2.066, -8.74], [-4.092, 6.205, -8.526], [-0.066, 6.265, -8.533], [-4.155, 2.077, -8.457], [-4.09, 4.165, -7.157], [-4.195, 8.34, -7.303], [0.0, 0.001, -7.302], [0.038, 4.13, -7.305], [-0.065, 8.302, -7.158], [-6.239, 4.158, -5.9], [-6.234, 8.311, -5.912], [2.084, 8.31, -5.899], [-2.002, 4.144, -5.876], [-2.153, 8.324, -5.876], [-2.078, 10.389, -4.298], [-6.233, 6.233, -4.298], [2.078, 6.233, -4.298], [-2.078, 2.078, -4.298], [-2.078, 6.233, -4.298], [-4.156, 2.078, -2.695], [-4.156, 6.233, -2.695], [-4.156, 10.389, -2.695], [0.0, 2.078, -2.695], [0.0, 6.233, -2.695], [-4.156, 4.156, -1.348], [-4.156, 8.311, -1.348], [0.0, 0.0, -1.348], [0.0, 4.156, -1.348], [0.0, 8.311, -1.348], [-6.233, 4.156, 0.0], [-6.233, 8.311, 0.0], [2.078, 8.311, 0.0], [-2.078, 4.156, 0.0], [-2.078, 8.311, 0.0], [-2.078, 10.389, 1.603], [-6.233, 6.233, 1.603], [2.078, 6.233, 1.603], [-2.078, 2.078, 1.603], [-2.078, 6.233, 1.603], [-4.156, 2.078, 3.206], [-4.156, 6.233, 3.206], [-4.156, 10.389, 3.206], [0.0, 2.078, 3.206], [0.0, 6.233, 3.206], [-4.156, 4.156, 4.554], [-4.156, 8.311, 4.554], [0.0, 0.0, 4.554], [0.0, 4.156, 4.554], [0.0, 8.311, 4.554], [-6.23, 4.23, 5.853], [-6.233, 8.324, 5.954], [2.079, 8.32, 5.931], [-2.072, 4.097, 5.92], [-2.078, 8.314, 5.886], [-1.985, 10.459, 7.373], [-2.072, 6.214, 7.445], [-2.111, 2.044, 7.596], [2.127, 6.268, 7.568], [-6.265, 6.224, 7.556], [-3.957, 10.445, 9.058], [-0.034, 6.352, 9.106], [-0.102, 10.364, 9.192], [-4.119, 6.042, 9.089], [-0.031, 1.941, 9.244], [-3.965, 8.213, 10.168], [0.15, 4.189, 10.273], [-4.074, 12.316, 10.74], [-0.249, 8.326, 10.702], [-4.066, 4.067, 10.738], [-6.003, 8.554, 11.274], [2.532, 6.758, 12.116], [-6.311, 4.94, 12.148], [-2.49, 8.129, 12.129], [-3.367, 1.724, 12.268], [-1.021, 4.668, 12.304], [-0.052, 7.158, 13.685], [-3.464, 4.456, 13.718], [-2.534, 10.492, 13.792], [-0.91, 1.332, 13.805], [-5.942, 7.872, 13.933], [-2.922, 7.558, 14.085], [2.824, 6.679, 14.166], [-6.324, 4.946, 14.198], [-0.495, 4.171, 14.194], [0.374, 9.974, 14.227], [-3.964, 6.747, 15.356], [-2.222, 6.51, 15.372], [-5.292, 5.733, 15.419], [-3.72, 8.503, 15.4], [-4.718, 9.829, 15.441], [1.83, 5.925, 15.463], [-4.478, 11.575, 15.453], [-7.062, 5.996, 15.478], [0.492, 4.935, 15.469], [0.246, 3.169, 15.474], [-1.978, 8.252, 15.429], [-0.651, 9.242, 15.471], [2.089, 7.671, 15.456], [-1.244, 5.173, 15.461], [-7.308, 4.254, 15.488], [-4.567, 2.67, 15.488], [-5.556, 3.994, 15.498], [-1.499, 3.434, 15.494], [1.104, 8.997, 15.511], [-2.813, 2.431, 15.507], [-2.984, 7.483, 16.61], [2.841, 6.66, 16.686], [-6.295, 5.013, 16.695], [-0.499, 4.192, 16.706], [0.335, 9.984, 16.714], [-3.423, 4.567, 17.43], [-5.907, 7.996, 17.647], [-0.08, 7.084, 17.397], [-2.608, 10.415, 17.438], [-0.894, 1.222, 17.42], [0.35, 10.013, 18.334], [-6.292, 5.03, 18.322], [-0.478, 4.184, 18.337], [-2.982, 7.495, 18.25], [2.838, 6.68, 18.32], [-4.552, 2.693, 19.563], [-7.04, 6.024, 19.552], [-1.227, 5.185, 19.558], [-3.718, 8.512, 19.497], [2.103, 7.687, 19.554], [-0.64, 9.256, 19.542], [-7.29, 4.276, 19.549], [-1.474, 3.441, 19.569], [-3.968, 6.766, 19.511], [1.848, 5.94, 19.57], [-2.803, 2.442, 19.553], [-5.295, 5.771, 19.548], [0.518, 4.944, 19.569], [-1.968, 8.257, 19.485], [-4.467, 11.594, 19.545], [1.106, 9.015, 19.546], [-5.548, 4.025, 19.554], [0.276, 3.194, 19.565], [-2.219, 6.513, 19.499], [-4.711, 9.844, 19.55], [0.361, 9.996, 20.781], [-6.301, 5.033, 20.781], [-0.477, 4.185, 20.805], [-2.959, 7.517, 20.715], [2.856, 6.696, 20.793], [-3.398, 4.611, 21.618], [-5.85, 7.94, 21.568], [-0.069, 7.101, 21.594], [-2.55, 10.399, 21.585], [-0.84, 1.314, 21.742]]}}], "notes_on_the_results": {"notes": ["in cells 1 and 2 the two interfaces together are rich in the semiconductor's anions, as the search could choose among a face's endings and add atoms; a real contact with fewer to draw on could have another barrier", "the relaxation of cell 2 stopped before it had settled, so those values aren't a fully relaxed interface's", "at electron barriers under 0.08 eV the Fermi level is inside r²SCAN's own conduction band, whose electrons may hold the barrier up", "the search could add or remove atoms at the chemical potentials given, as if from a reservoir, and the interface energy includes what that gained; had the two crystals been their only source, with pure elements left over or the alloy's proportions shifted, the same cells would give 1.52 J/m², or less if those elements reacted in turn", "along (001) this ordered alloy is a stack of pure planes, and the search tried only three of each face's four endings, so which parent compound's layer meets the contact, and a surplus of up to a plane, may come from that limit or from only a slight preference"]}, "run_times": ["structure search with the learned potential PET-MAD, 4 runs (155 to 197 atoms): 554 to 1,479 s each on 16 vCPUs (AMD EPYC, Intel Xeon).", "r²SCAN relaxation in our DFT code, 2 runs (155 to 196 atoms): 929 to 4,634 s each on 16 vCPUs (Intel Xeon).", "r²SCAN single point in our DFT code (155 atoms): 1,206 s on 16 vCPUs (AMD EPYC).", "r²SCAN single point in our DFT code (196 atoms): 591 s on 60 vCPUs (AMD EPYC)."]}